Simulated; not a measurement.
{"fragment": "SiCl2", "formula": "SiCl2", "face": "Ru(0001)", "about": "Part of a network of reactions for the thermal atomic layer deposition of Ru on itself. The slab was cut from the crystal at rev-vdW-DF2's lattice (a = 2.711, c = 4.276 Å), and is 6.4 Å thick, with its lowest 50% of atoms held. In rev-vdW-DF2's tests of this slab with Cl, CO and an adatom, a finer k-mesh than the energies' moved an energy of adsorption by up to 0.01 eV (0.5%), a wider cell (where the site was the same) by 0.01 eV (0.6%), and more held layers by 0.07 eV (3.3%), where the percentages are of those energies' mean size.", "method": "Plane-wave PAW DFT. rev-vdW-DF2 made the structures and vibrations, from starts that learned potentials proposed, and r²SCAN+rVV10, optB88-vdW and RPBE are single points on those structures. optB88-vdW is close kin to rev-vdW-DF2, so their agreement shows little, and RPBE has no dispersion, so it binds large fragments too weakly. A star marks what is adsorbed. Each fragment is alone in its cell on a clean face, where a film that grows is crowded and rough. Energies are electronic, with no zero-point energy unless they say so. The slab is Ru64, with its lowest 32 atoms held, in a cell of 1.02 nm² by 22.5 Å, with a dipole correction. Its k-mesh is 2×2 shifted for structures and 3×3 shifted for energies, which are extrapolated from a Gaussian smearing of 0.2 eV. Each energy had a search for lower electronic states. rev-vdW-DF2's also tested for a magnet, and the other methods have spin only where it found one. Free molecules and solids were relaxed in rev-vdW-DF2 too, in cells and meshes of their own, and each method has one cutoff for them and the slab. Atoms count as bonded within 1.22 times the sum of their covalent radii plus 0.1 Å, and hollows of different stacking aren't told apart. Wavenumbers are with the slab held still, so by the reduced mass the stretch of a bond to one of its atoms is too low, by up to about half where that atom is much the lighter.", "search": "The learned potential PET-MAD relaxed 112 starts, which were made by docking it at random sites. It then tried 64 changes to the lowest. Another learned potential relaxed 144 more starts. DFT relaxed 3 of the proposed structures.", "known_errors": ["Against 9 binding energies of H, O and small molecules on Ru, Rh and Ir, derived from measurements, the mean absolute error was 0.33 eV (29% of the mean size) in rev-vdW-DF2, 0.49 (43%) in r²SCAN+rVV10, 0.33 (29%) in optB88-vdW and 0.29 (25%) in RPBE. In rev-vdW-DF2, all of them were too strong. RPBE's error is mostly that of NH₃ and two alkanes, which it binds too weakly or not at all. In rev-vdW-DF2, 7 differences between them of over 0.2 eV (0.61 on average) were 25% off, and 100% had the right sign. So rev-vdW-DF2 missed our pass mark (0.2 eV and 25%, with differences under 50% off and 85% right in sign). Trends between faces are barely tested. No measured case had a halogen, a precursor or a large ligand, or was on Mo or a compound.", "A random 75 early fragments were searched again, about three times as hard and from another seed. In rev-vdW-DF2 that found a state over 0.1 eV lower (3% of a mean formation energy) in 6 of them, by at most 0.8 eV. The larger ones among them had had about 50 to 65 starts on PET-MAD, where later ones have 112."], "first_starts_that_became_something_else_on_PET-MAD": {"SiCl* + Cl*": 40, "2 Cl* + Si*": 10}, "adsorption_energy_eV": {"reaction": "SiCl2(g) → SiCl2*", "rev-vdW-DF2": -3.36, "r²SCAN+rVV10": -3.9, "optB88-vdW": -3.27, "RPBE": -2.49, "range": "1.41 eV, 43% of their mean size (0.63 eV without RPBE)", "signs": "agree"}, "formation_energy_eV": {"reaction": "2 HCl(g) + SiH4(g) → SiCl2* + 3 H2(g)", "rev-vdW-DF2": -3.55, "r²SCAN+rVV10": -3.82, "optB88-vdW": -3.52, "RPBE": -2.58, "range": "1.24 eV, 37% of their mean size (0.30 eV without RPBE)", "signs": "agree"}, "desorption": {"about": "Whole, by detailed balance with an ideal gas, assuming that every collision sticks with no barrier, on 15 sites a nm². It may react sooner. The adsorbate's atoms vibrate harmonically on a rigid slab, with imaginary modes and those under 50 cm⁻¹ raised to that, which understates the entropy of what is loosely bound.", "°C": [200, 300, 400], "rev-vdW-DF2_zero_point_change_on_adsorbing_eV": 0.04, "free_energy_of_adsorption_at_10_Pa_eV": {"rev-vdW-DF2": [-2.05, -1.8, -1.54], "r²SCAN+rVV10": [-2.6, -2.34, -2.09], "optB88-vdW": [-1.96, -1.71, -1.45], "RPBE": [-1.19, -0.93, -0.68]}, "log10_rate_constant_per_s": {"rev-vdW-DF2": [-17.9, -11.9, -7.7], "r²SCAN+rVV10": [-23.8, -16.7, -11.8], "optB88-vdW": [-17.0, -11.1, -7.0], "RPBE": [-8.7, -4.3, -1.3], "range": [15.1, 12.4, 10.5], "range_without_RPBE": [6.8, 5.6, 4.8]}}, "in_rev-vdW-DF2": {"bonded": "Cl to 1 Ru; Si to 3 Ru", "bonds_to_the_slab_Å": {"Cl1–Ru(s)": [2.5], "Si2–Ru(s)": [2.35, 2.35, 2.88]}, "own_bonds_Å": {"Cl1–Si2": 2.24, "Si2–Cl3": 2.07}, "bader_charge_e": 0.09, "bader_charges_e": {"Cl1": -0.62, "Si2": 1.43, "Cl3": -0.72}, "work_function_eV": {"clean": 5.3, "with_it": 5.42}, "d_band_centre_of_the_bonded_atoms_when_clean_eV": -1.46, "largest_move_of_a_slab_atom_Å": 0.08, "wavenumbers_cm-1": "52 54 71 109 178 221 227 335 549", "poses_and_their_eV_above_it_on_the_structures_mesh": [["Cl to 1 Ru; Si to 3 Ru", 0.0], ["Cl to 1 Ru; Si to 3 Ru", 0.06], ["Cl to 1 Ru (×2); Si to 3 Ru", 0.4]], "structure_Å": "Cl1 0.00 0.00 2.55; Si2 0.01 -2.14 1.90; Cl3 0.01 -3.09 3.74; Ru(s) 0.00 0.07 0.05; Ru(s) -1.42 -2.34 0.04; Ru(s) 1.42 -2.34 0.03"}, "run_times": ["a search for a fragment's poses with the learned potential PET-MAD (67 atoms): 321 s on 16 vCPUs (AMD EPYC).", "relaxations with a learned potential, and not DFT (67 atoms): 11 s on one shared H100.", "rev-vdW-DF2 relaxation of a slab, 4 runs (64 to 67 atoms): 29 to 118 s each on 16 vCPUs (AMD EPYC, Intel Xeon).", "rev-vdW-DF2 single point on a slab, with a search for lower electronic states, 3 runs (64 to 67 atoms): 16 to 485 s each on 16 vCPUs (AMD EPYC, Intel Xeon).", "r²SCAN+rVV10 single point on a slab, with a search for lower electronic states, 2 runs (64 to 67 atoms): 130 to 310 s each on 16 vCPUs (AMD EPYC, Intel Xeon).", "optB88-vdW single point on a slab, with a search for lower electronic states, 2 runs (64 to 67 atoms): 32 to 39 s each on 16 vCPUs (AMD EPYC).", "RPBE single point on a slab, with a search for lower electronic states, 2 runs (64 to 67 atoms): 24 to 51 s each on 16 vCPUs (AMD EPYC).", "rev-vdW-DF2 force constants of an adsorbate by finite differences in the DFT code (67 atoms): 191 s on 16 vCPUs (AMD EPYC)."]}